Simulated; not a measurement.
{"formula": "La3PTe2", "space_group": "C2/c", "property": "electric field gradients and quadrupole couplings", "method": {"name": "r²SCAN+rVV10", "program": "dft", "known_error": "In our tests on 74 crystals, 83 quadrupole couplings of various elements lay typically 10% from the measured ones, and within 25% four times in five, though small ones can be far off."}, "notes": ["The gradients are for atoms at rest. Vzz is the tensor's principal value of largest size. A coupling is the size of eQVzz/h, for the isotope's tabulated quadrupole moment Q (Stone, IAEA, INDC(NDS)-0833, 2021). A site's number counts its element's sites in the structure's order.", "Spin–orbit coupling is left out, which can move the gradients at and beside Te. In our tests it moved some heavy elements' by next to nothing, and Bi's in Bi₂Se₃ by over half."], "caution": "Some of these results are doubtful; see the notes after them.", "structure": {"cell": {"a": 7.841, "b": 13.371, "c": 7.67, "beta": 109.43}, "sites": [["La", "4c", 0.25, 0.25, 0], ["La", "8f", 0.2161, 0.0737, 0.4964], ["P", "4e", 0, 0.9125, 0.25], ["Te", "4e", 0, 0.2589, 0.25], ["Te", "4e", 0, 0.5813, 0.25]], "relaxed_in": "r²SCAN+rVV10", "starting_structure": "a calculated one from the Alexandria database"}, "values": {"sites": {"La1": {"Vzz_1e21_V_per_m2": -4.16, "asymmetry": 0.16, "Vzz_axis": "towards a neighbouring P", "isotope": "139La", "quadrupole_coupling_size_MHz": 20.7, "highest_NQR_line_MHz": 4.43}, "La2": {"Vzz_1e21_V_per_m2": 2.42, "asymmetry": 0.76, "Vzz_axis": "towards a neighbouring Te", "isotope": "139La", "quadrupole_coupling_size_MHz": 12.1, "highest_NQR_line_MHz": 2.43}, "P": {"Vzz_1e21_V_per_m2": -0.97, "asymmetry": 0.16}, "Te1": {"Vzz_1e21_V_per_m2": -3.53, "asymmetry": 0.04}, "Te2": {"Vzz_1e21_V_per_m2": 5.89, "asymmetry": 0.11}}}, "ground_state": {"method": "r²SCAN+rVV10", "program": "dft", "energy_above_hull_meV_per_atom": 26, "magnetic_order": "none"}, "notes_on_the_results": {"notes": ["At P, Te1 and Te2, a coarser mesh of k-points may change the gradient by up to a quarter, or by 0.04 × 10²¹ V/m² where it is small.", "The remaining notes are on the crystal's structure and ground state.", "Another structure of this formula, one from Alexandria in space group C2/m, lies 26 meV per atom below the crystal."]}, "run_times": {"this_property": ["r²SCAN+rVV10 single point with electric field gradients, 2 runs (12 atoms): 11 s (294 k-points) and 36 s (576 k-points) on 16 vCPUs."]}}